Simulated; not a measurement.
{"formula": "Ba4MgIn3", "space_group": "P4/mmm", "property": "plasma frequency and Fermi velocity", "method": {"name": "r²SCAN", "program": "The DFT code and BoltzTraP2 26.3.1", "known_error": "In our tests on 28 metals, its plasma frequencies missed the measured ones by 13% in the median and were mostly too high, most of all in the magnets Fe and FeSn, at 1.7 and 2.6 times the measured."}, "notes": ["BoltzTraP2 interpolated the bands from 432 irreducible k-points. The sums over the Fermi surface are at 300 K, without spin–orbit coupling. The plasma frequency is Drude's, unscreened. All electrons are taken to have one mean free path λ, which isn't calculated. Correlations that make electrons heavier are left out.", "These are the figures of the magnetic order that is given, and can change much with that order."], "caution": "The crystal's structure or ground state is in some doubt; see the notes after the results.", "structure": {"cell": {"a": 6.057, "c": 8.616}, "sites": [["Ba", "4i", 0, 0.5, 0.2543], ["Mg", "1a", 0, 0, 0], ["In", "1b", 0, 0, 0.5], ["In", "1c", 0.5, 0.5, 0], ["In", "1d", 0.5, 0.5, 0.5]], "relaxed_in": "r²SCAN", "starting_structure": "a calculated one from the Alexandria database"}, "values": {"plasma_frequency_eV": 2.72, "rms_fermi_velocity_1e5_m_per_s": 4.22, "resistivity_times_mean_free_path_1e-16_ohm_m2": 32.6, "lowest_plasma_frequency_eV": 2.65, "highest_plasma_frequency_eV": 2.85, "resistivity_times_mean_free_path_along_best_axis_1e-16_ohm_m2": 32.0, "resistivity_times_mean_free_path_along_worst_axis_1e-16_ohm_m2": 34.0, "spin_polarisation_of_current_percent": 7}, "ground_state": {"method": "r²SCAN", "program": "dft", "energy_above_hull_meV_per_atom": 62, "magnetic_order": "ferrimagnetic"}, "notes_on_the_results": {"notes": ["The plasma frequency is 2.65 eV in the ab plane and 2.85 along c, with a root mean square of 2.72.", "The resistivity times λ is 32.0 × 10⁻¹⁶ Ω m² in the ab plane and 34.0 along c, with a harmonic mean of 32.6.", "The mean plasma frequency is 1.99 eV for the majority spin and 1.85 eV for the minority spin, which add in squares. In these sums the two spins have 0.24 and 0.38 states per eV and atom, with root-mean-square velocities of 4.98 and 3.67 × 10⁵ m/s. With one relaxation time, the current's spin polarisation is 7%, in favour of the majority spin.", "The remaining notes are on the crystal's structure and ground state.", "DFT often gives a metal weak moments that the real one lacks, so this one's may not be real."]}, "run_times": {"this_property": ["r²SCAN single point with band energies, 7 runs (8 atoms, 256 k-points, spin-polarised): from 23 s (bands at 39 k-points) to 44 s (bands at 320 k-points) on 16 vCPUs (AMD EPYC), summing to 3.9 min.", "BoltzTraP2, band interpolation and Boltzmann transport, 4 runs (8 atoms): from 4 s (17 bands, 39 irreducible k-points) to 6 s (16 bands, 432 irreducible k-points) on 4 vCPUs (AMD EPYC), summing to 19 s.", "Together these used 64 vCPU-minutes."]}}